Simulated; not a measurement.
{"property": "core-level binding energies and their shifts (XPS)", "surface": "amorphous Al₂O₃ with 7.2 OH per nm²", "species": "HNMe2 (dimethylamine), adsorbed whole. Its N is bonded to 1 Al of the surface.", "structure_from": "r²SCAN+rVV10 in our DFT code relaxed it, after a search with a learned potential. It's the lowest structure found in which the adsorbate stays whole, and its reactions, which may lead lower, weren't searched for. In that functional it lies at -1.51 eV from the clean slab and the free adsorbate.", "series": ["Core levels after adsorption of ammonia and the methylamines on amorphous Al₂O₃ with 7.2 OH per nm², changing the number of methyl groups", "Core levels after adsorption of the secondary amines on amorphous Al₂O₃ with 7.2 OH per nm², changing the alkyl groups", "Core levels after adsorption of HNMe2 on hydroxylated amorphous oxides, changing the oxide", "Core levels after adsorption of HNMe2 on hydroxylated Al₂O₃, changing its form and face", "Core levels after adsorption of HNMe2 on amorphous Al₂O₃, changing how the surface is ended"], "slab": "The slab was cut from a glass that the learned potential PET-MAD-S 1.6 quenched from the melt, and that r²SCAN+rVV10 relaxed to zero stress. Its lower part is held, and carries three split water molecules. That potential placed the water, and annealed the slab, and r²SCAN+rVV10 then chose among several forms. Here its cell has 36 Al, 61 O, 21 H, 2 C and N in all, on 1.11 nm², which makes 0.90 of the added species per nm². This is one patch of 1.1 nm² of one glass, whose sites differ from each other and from other patches'. The clean face is metastable, as a rearranged form of a slab of 111 atoms lies about 1.0 eV lower in r²SCAN+rVV10.", "definition": "A binding energy is the energy that takes one electron out of that atom's core shell, with the other electrons relaxed and the nuclei held, as in the main line of an X-ray photoelectron spectrum (XPS). It counts from the clean face's vacuum level, with the substrate's own lines held where they are on the clean face, as spectra are aligned in practice. A measured spectrum counts from the sample's Fermi level, and so lies several eV lower, so it's the distances between the lines here, the substrate's included, that compare with one. A shift is this line less the other, so that a positive one is a higher binding energy. Its initial-state part is the change in the depth of the shell's Kohn–Sham level without a hole, and its final-state part is the rest, which is negative where the hole is better screened. Satellites, multiplets and vibrations are left out.", "method": "Plane-wave PAW DFT in VASP 6.6.1, in r²SCAN, HSE06 and PBEsol, all on that one structure, with a cutoff of 450 eV, real-space projectors, Gaussian smearing of 0.05 eV, the Γ point, and the Coulomb kernel cut off across the vacuum. The PAW files are Al_GW, O, H, C and N_GW. Each energy is the difference of two self-consistent total energies, with and without the hole (ΔSCF). The hole is spherical and has no spin, and the rest of the core is frozen. The runs have no spin. The electron leaves the slab. Our own classical correction turns the thin slab, with a hole in every cell, into a thick solid with one hole. It treats the hole as a charge in a layered dielectric (after Komsa and Pasquarello, Phys. Rev. Lett. 110, 095505, 2013), whose permittivity is the slab's own answer to a field in r²SCAN. With a hole the bands' fillings are held, with few or no empty bands, so VASP's warnings of too few bands and of their order are expected. The energy is minimised until a step gains under 3 meV, or for at most 16 steps (twice, if those still gain over 30), in PBEsol from the ground state's orbitals, and then in each other functional from the last one's. That aims at the state which grows out of the ground state, though where the hole pulls an empty level down, electrons can drift into it. Charges are Bader's, from critic2, and count the hole's own. They're only a rough guide to a shift, since a hole makes its atom's basin swell, and the border between two atoms of one element moves easily. So a species' gain of Bader electrons overstates what the hole draws from the slab, most of all where its atom is bonded to the surface. A bond here is a distance within about 0.4 Å of the sum of two covalent radii.", "scale": "The calculation gives only differences, so each functional is made to match one measured line of each element, which no shift depends on: N 1s at 405.52 eV in NH3 gas (as given by Jana and Herbert, 2023); C 1s at 290.84 eV in CH4 gas (as given by Wang and Chong, 2025); Al 2p3/2 at 72.7 eV from the Fermi level in aluminium (as given by Preobrajenski et al., 2021), with HSE06 made to match r²SCAN on AlCl3 gas instead; O 1s at 539.9 eV in H2O gas (as given by Ozaki et al., 2016). ", "known_errors": "Our lab check was on OH, water and small molecules on oxides, half of them on TiO₂. r²SCAN missed 14 measured shifts between two lines of one element in one sample by 0.30 eV on average, or 11% of their mean size (HSE06 by 0.31 eV and PBEsol by 0.29 eV), and by 1.1 at most, and had the right sign in 14 of the 14 of 0.2 eV or more. It missed 4 distances between lines of unlike elements by 0.34 eV on average, or 0.16% (HSE06 by 0.26 eV and PBEsol by 0.53 eV), and by 0.5 at most. That met our own marks. The scale of Al is set in a metallic crystal, and carries over to other materials less well. On such scales r²SCAN's binding energies of gases were off from measurements by -0.1 to +0.1 eV for Sn, -1.2 to -0.3 eV for Ti, -1.1 to -0.3 eV for Cr, +0.3 to +0.4 eV for Fe and +0.2 to +0.9 eV for Co (at most 0.3%), and no other element was tested. A distance between such a line and another element's has that error too, and shifts between like compounds should be surer. On the molecules by which we chose the PAW files, r²SCAN's shifts differed on average from those of all-electron PySCF, whose whole core relaxes, by 0.04 eV for N (1%; 8 molecules; 0.02 eV in the final-state part alone), 0.05 eV for C (1%; 10 molecules; 0.03 eV in the final-state part alone), 0.15 eV for Al (6%; 6 molecules; 0.09 eV in the final-state part alone) and 0.03 eV for O (2%; 8 molecules; 0.05 eV in the final-state part alone). In tests on a few insulators and semiconductors, a line moved by 0.03 eV on average and 0.16 at most with the holes twice as far apart, at the same coverage (21 holes, in PBEsol); by 0.03 eV on average and 0.10 at most with a thicker slab (9 holes, in PBEsol); by 0.01 eV on average and 0.08 at most with a finer k-mesh (15 holes, in PBEsol); by 0.03 eV on average and 0.13 at most with a cutoff of 600 eV and exact projectors (9 holes, in r²SCAN). Between our thin slabs of one compound, the distance of the substrate's own lines from each other varies by up to about 0.4 eV (0.7 in SrTiO₃). No shift of a surface species from a free molecule was checked against measurements, and such a one also has the error of the face's vacuum level. The lines are for this coverage, and include the field of the species in the other cells. In three PBEsol tests outside metals, a quarter of the coverage moved a line by 0.14 to 0.37 eV, or 14 to 27% of the species' change to the vacuum level. A line also depends on its structure: bonds 0.02 Å shorter moved one molecule's Hf 4f by 0.22 eV.", "substrate": {"about": "Its own lines are of a hole on one atom near the clean slab's middle, which is only 5 Å under its outermost atoms, moved by their initial-state shifts to the mean of that element's atoms there.", "binding_energy_eV": {"Al 2p3/2": {"r²SCAN": 79.2, "HSE06": 79.16, "PBEsol": 78.93}, "O 1s": {"r²SCAN": 536.03, "HSE06": 535.99, "PBEsol": 536.04}}, "standard_deviation_of_those_atoms'_levels_in_r²SCAN_eV": {"Al": 0.38, "O": 0.44}, "electronic_permittivity_in_the_slab's_middle_in_r²SCAN": 2.8, "change_of_the_vacuum_level_from_the_clean_face's_in_r²SCAN_eV": -0.6}, "lines": [{"line": "N 1s", "atom": "N1", "which_is": "N in HNMe2, bonded to H and 2 C, and to Al of the surface", "atoms_like_it_with_itself": 1, "bond_lengths_ang": {"H": [1.02], "C": [1.48, 1.48], "surface Al": [2.06]}, "height_over_the_clean_face's_outermost_heavy_atom_ang": 0.1, "binding_energy_eV": {"r²SCAN": 405.89, "HSE06": 405.97, "PBEsol": 405.92}, "shifts": [{"from": "free HNMe2's N bonded to H and 2 C", "eV": {"r²SCAN": 1.03, "HSE06": 1.09, "PBEsol": 0.96}, "initial-state_part_in_r²SCAN_eV": 2.2, "final-state_part_in_r²SCAN_eV": -1.17}], "in_r²SCAN": {"bader_charge_without_and_with_the_hole_e": [-1.25, -1.23], "species'_gain_of_bader_electrons_with_the_hole": 0.12, "correction_for_the_hole's_images_already_included_eV": 3.01}}, {"line": "C 1s", "atom": "C2", "which_is": "C in HNMe2, bonded to 3 H and N", "atoms_like_it_with_itself": 2, "bond_lengths_ang": {"H": [1.09, 1.09, 1.09], "N": [1.48]}, "height_over_the_clean_face's_outermost_heavy_atom_ang": 0.5, "binding_energy_eV": {"r²SCAN": 291.45, "HSE06": 291.49, "PBEsol": 291.35}, "shifts": [{"from": "free HNMe2's C bonded to 3 H and N", "eV": {"r²SCAN": 0.04, "HSE06": 0.08, "PBEsol": -0.06}, "initial-state_part_in_r²SCAN_eV": 1.08, "final-state_part_in_r²SCAN_eV": -1.04}], "in_r²SCAN": {"bader_charge_without_and_with_the_hole_e": [0.24, -0.8], "species'_gain_of_bader_electrons_with_the_hole": 0.09, "range_of_the_like_atoms'_initial-state_shifts_from_this_one_eV": [0.0, 0.06], "correction_for_the_hole's_images_already_included_eV": 3.04}}, {"line": "Al 2p3/2", "atom": "Al3", "which_is": "surface Al bonded to 5 O, and to N of the species", "atoms_like_it_with_itself": 1, "bond_lengths_ang": {"O": [1.83, 1.89, 1.89, 1.95, 2.15], "species N": [2.06]}, "height_over_the_clean_face's_outermost_heavy_atom_ang": -1.9, "binding_energy_eV": {"r²SCAN": 79.74, "HSE06": 79.71, "PBEsol": 79.44}, "shifts": [{"from": "the substrate's own line", "eV": {"r²SCAN": 0.54, "HSE06": 0.55, "PBEsol": 0.51}, "initial-state_part_in_r²SCAN_eV": 0.46, "final-state_part_in_r²SCAN_eV": 0.08}], "in_r²SCAN": {"bader_charge_without_and_with_the_hole_e": [2.51, 2.92], "correction_for_the_hole's_images_already_included_eV": 2.74}}], "agreement_of_the_functionals": {"shifts_whose_sign_they_agree_on": 2, "shifts_whose_sign_they_disagree_on": 0, "other_shifts_within_0.1_eV_of_zero_in_one_or_more": 1, "their_mean_span": "0.10 eV, or 19% of the shifts' mean size"}, "clean_face's_top_atoms'_binding_energies_in_r²SCAN_eV": ["Al bonded to 5 O, 1.4 Å deep: 79.40", "Al bonded to 5 O, 3.2 Å deep: 79.84", "Al bonded to 6 O, 2.8 Å deep: 79.67", "Al bonded to 4 O, 3.0 Å deep: 79.31"], "structure": {"about": "In Å, with z along the outward normal. The atoms with lines are numbered, and the rest of the species and the slab's nearest atoms follow.", "cell_ang": [[10.363, 0.0, 0.0], [-0.074, 10.699, 0.0], [0.0, 0.0, 23.0]], "atoms": ["N1 0.00 0.00 0.00", "C2 -0.92 1.10 0.38", "Al3 0.55 0.02 -1.98", "C -0.48 -1.29 0.53", "H -0.51 2.05 0.04", "H -1.88 0.95 -0.11", "H -1.07 1.12 1.46", "H 0.90 0.19 0.43", "H 0.31 -2.03 0.44", "H -1.36 -1.60 -0.04", "H -0.75 -1.20 1.59", "O 1.61 -1.47 -1.98", "O 1.92 1.21 -1.44", "O -1.01 -0.92 -2.48", "O -0.55 1.53 -2.54", "O 1.57 0.33 -3.85", "H -0.33 -3.76 -0.94", "H 1.66 2.08 -1.07", "O 0.56 -4.08 -1.08", "H -4.17 2.26 -0.10", "O 1.43 3.82 -0.58", "Al -1.89 0.51 -3.07", "Al 2.55 -1.25 -3.57", "Al 2.13 -3.12 -1.54", "Al 2.92 1.40 -2.96", "O -3.53 0.94 -2.51", "O 2.99 -3.16 -0.04", "O -3.99 2.98 -0.70", "Al -0.99 -2.26 -3.63", "H 1.94 4.12 0.17", "Al 0.04 2.85 -3.51", "O 0.66 -2.48 -4.18", "O 3.87 -0.13 -2.86", "H 3.73 -2.56 0.10", "O -0.42 4.35 -2.62"]}, "run_times": ["the ground state of a slab in VASP, in PBEsol and then r²SCAN and then HSE06, with its answer to a field (121 atoms): 871 s on 16 vCPUs (Intel Xeon).", "a core hole of a slab in VASP, in PBEsol and then r²SCAN and then HSE06, 3 runs (121 atoms): 361 to 407 s each on 16 vCPUs (AMD EPYC, Intel Xeon)."]}